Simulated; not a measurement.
{"formula": "Pd8Sb2S", "space_group": "C2/m", "property": "electric field gradients and quadrupole couplings", "method": {"name": "r²SCAN", "program": "dft", "known_error": "In our tests on 74 crystals, 83 quadrupole couplings of various elements lay typically 10% from the measured ones, and within 25% four times in five, though small ones can be far off."}, "notes": ["The gradients are for atoms at rest. Vzz is the tensor's principal value of largest size. A coupling is the size of eQVzz/h, for the isotope's tabulated quadrupole moment Q (Stone, IAEA, INDC(NDS)-0833, 2021). A site's number counts its element's sites in the structure's order.", "Spin–orbit coupling is left out, which can move the gradients at and beside Sb. In our tests it moved some heavy elements' by next to nothing, and Bi's in Bi₂Se₃ by over half."], "caution": "Some of these results are doubtful; see the notes after them.", "structure": {"cell": {"a": 14.618, "b": 4.428, "c": 5.929, "beta": 110.95}, "sites": [["Pd", "4i", 0.1037, 0, 0.4087], ["Pd", "4i", 0.1517, 0, 0.9342], ["Pd", "4i", 0.3022, 0, 0.7404], ["Pd", "4i", 0.4851, 0, 0.2228], ["Sb", "4i", 0.3239, 0, 0.3176], ["S", "2a", 0, 0, 0]], "relaxed_in": "r²SCAN", "starting_structure": "a guess, made by putting other elements into a known structure and scaling its cell"}, "values": {"sites": {"Pd1": {"Vzz_1e21_V_per_m2": null}, "Pd2": {"Vzz_1e21_V_per_m2": null}, "Pd3": {"Vzz_1e21_V_per_m2": null}, "Pd4": {"Vzz_1e21_V_per_m2": null}, "Sb": {"Vzz_1e21_V_per_m2": 4.13, "asymmetry": 0.0, "Vzz_axis": "at 49° to its shortest bond (to Pd)", "isotope": "121Sb", "quadrupole_coupling_size_MHz": 54.2, "highest_NQR_line_MHz": 16.3}, "S": {"Vzz_1e21_V_per_m2": -1.47, "asymmetry": 0.3, "isotope": "33S", "quadrupole_coupling_size_MHz": 2.46, "highest_NQR_line_MHz": 1.25}}}, "ground_state": {"method": "r²SCAN", "program": "dft", "energy_above_hull_meV_per_atom": 72, "magnetic_order": "none"}, "notes_on_the_results": {"notes": ["In 10²¹ V/m², Vzz comes out as +2.37 (asymmetry 0.24) at Pd1, +2.14 (asymmetry 0.46) at Pd2, +2.39 (asymmetry 0.98) at Pd3 and +5.05 (asymmetry 0.17) at Pd4. That isn't given as a value, since it's what is left of large parts that cancel, on which our codes have disagreed.", "By Löwdin's projections, Sb's p orbital along the axis of Vzz holds 1.09 electrons, and the two across it 1.11 each on average. These counts move charge from anions to cations, so they compare only between sites with like neighbours, and to about 0.03 electron. In our tests an imbalance of under 0.2 electron followed the gradient poorly.", "At S, a coarser mesh of k-points may change the gradient by up to a quarter, or by 0.04 × 10²¹ V/m² where it is small.", "Where the asymmetry is near 1, Vzz's sign and axis say little.", "The remaining notes are on the crystal's structure and ground state.", "The crystal's relaxation moved far from the starting structure."]}, "run_times": {"this_property": ["r²SCAN single point with electric field gradients, 2 runs (11 atoms): 13 s (540 k-points) and 24 s (1,125 k-points) on 16 vCPUs (AMD EPYC).", "r²SCAN single point (11 atoms, 540 k-points): 23 s on 16 vCPUs (AMD EPYC).", "Together these used 16 vCPU-minutes."]}}